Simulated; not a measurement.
{"formula": "NaTaO3", "space_group": "Pm-3m", "property": "electric field gradients and quadrupole couplings", "method": {"name": "r²SCAN", "program": "dft", "known_error": "In our tests on 74 crystals, 83 quadrupole couplings of various elements lay typically 10% from the measured ones, and within 25% four times in five, though small ones can be far off."}, "notes": ["The gradients are for atoms at rest. Vzz is the tensor's principal value of largest size. A coupling is the size of eQVzz/h, for the isotope's tabulated quadrupole moment Q (Stone, IAEA, INDC(NDS)-0833, 2021).", "Spin–orbit coupling is left out, which can move the gradients at and beside Ta. In our tests it moved some heavy elements' by next to nothing, and Bi's in Bi₂Se₃ by over half.", "The remaining notes are on the crystal's structure and ground state.", "A measured crystal that otherwise matches it is reported with a distortion to a lower symmetry, which the calculated one lacks.", "The gap in r²SCAN is typically 20 to 30% too narrow, by our tests.", "With spin–orbit coupling a gap in r²SCAN is usually too narrow, so it needn't be nearer the real one than the gap without."], "values": {"sites": {"Na": {"Vzz_1e21_V_per_m2": 0.0}, "Ta": {"Vzz_1e21_V_per_m2": 0.0}, "O": {"Vzz_1e21_V_per_m2": 1.41, "asymmetry": 0.0, "Vzz_axis": "along ⟨100⟩ (towards a neighbouring Ta)", "isotope": "17O", "quadrupole_coupling_size_MHz": 0.872, "highest_NQR_line_MHz": 0.262}}}, "structure": {"cell": {"a": 3.945}, "sites": [["Na", "1a", 0, 0, 0], ["Ta", "1b", 0.5, 0.5, 0.5], ["O", "3c", 0, 0.5, 0.5]], "relaxed_in": "r²SCAN", "starting_structure": "a calculated one from the Materials Project"}, "ground_state": {"method": "r²SCAN", "program": "dft", "energy_above_hull_meV_per_atom": 24, "magnetic_order": "none"}, "notes_on_the_results": {"notes": ["Among the atoms of O, Vzz lies along 3 different directions.", "By Löwdin's projections, O's p orbital along the axis of Vzz holds 1.63 electrons, and the two across it 1.70 each on average. These counts move charge from anions to cations, so they compare only between sites with like neighbours, and to about 0.03 electron. In our tests an imbalance of under 0.2 electron followed the gradient poorly.", "The remaining notes are on the crystal's structure and ground state.", "The crystal lies 24 meV per atom above another structure of this formula, a measured one (COD 2310716) in space group Pnma."]}, "run_times": {"this_property": ["r²SCAN single point with electric field gradients (5 atoms, 686 k-points): 3 s on 4 vCPUs (AMD EPYC).", "r²SCAN single point (5 atoms, 686 k-points): 3 s on 4 vCPUs (AMD EPYC).", "Together these used 24 vCPU-seconds."]}}